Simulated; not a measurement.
{"formula": "Na2Li2RhO4", "space_group": "C2/m", "property": "magnetic ground state among collinear orders", "method": {"name": "r²SCAN", "program": "dft", "known_error": "On insulators without a U in our tests, it told rightly whether a magnet has a net moment or is an antiferromagnet in 124 of 135, missed measured ordered moments by 0.4 μB on average, and gave an order to 9 of 22 that really have none. Its competing phases and elements may have used any of our builds. Put on one zero, their energies agreed within 0.13 meV per atom in nine of ten, but about one magnetic run in fifty ended in another state."}, "notes": ["The moments are spins alone, and a site's is that within a sphere whose radius is about 0.4 of its atom's shortest bond. That holds only a third to three quarters of a 4d or 5d ion's spin.", "A label such as O1 counts that element's sites, in the structure's order."], "caution": "Some of these results are doubtful; see the notes after them.", "structure": {"cell": {"a": 10.563, "b": 3.138, "c": 7.632, "beta": 128.52}, "sites": [["Na", "4i", 0.1702, 0, 0.7865], ["Li", "4i", 0.3428, 0, 0.6274], ["Rh", "2a", 0, 0, 0], ["O", "4i", 0.2194, 0, 0.3047], ["O", "4i", 0.438, 0, 0.1056]], "relaxed_in": "r²SCAN", "starting_structure": "a calculated one from the Alexandria database"}, "values": {"magnetic_order": "ferromagnetic", "kind_of_order_is_decided_in_this_method": false, "net_moment_μB_per_formula_unit": 1.0, "magnetisation_T": 0.12, "site_moments_μB": {"Rh": 0.54, "O1": 0.09, "O2": 0.05}, "list_of_orders_from_another_structure_or_filling": [{"order": "spins opposed in half of the Rh–Rh pairs at 3.14 Å, 1/4 at 5.50 Å and 1/4 at 6.19 Å", "energy_meV_per_magnetic_atom": -3.1}, {"order": "spins opposed in half of the Rh–Rh pairs at 3.14 Å, 3/4 at 5.50 Å and 1/4 at 6.19 Å", "energy_meV_per_magnetic_atom": -2.7}, {"order": "spins opposed in half of the Rh–Rh pairs at 3.14 Å, 3/4 at 5.50 Å and 3/4 at 6.19 Å", "energy_meV_per_magnetic_atom": -2.1}, {"order": "parallel spins", "energy_meV_per_magnetic_atom": 0}, {"order": "spins opposed in all of the Rh–Rh pairs at 3.14 Å, half at 5.50 Å and half at 6.19 Å", "energy_meV_per_magnetic_atom": 7.9}]}, "ground_state": {"method": "r²SCAN", "program": "dft", "energy_above_hull_meV_per_atom": 23}, "notes_on_the_results": {"notes": ["By their coarse meshes of k-points, the list's energies can be several meV off.", "The runs in the list of orders had another structure, spin state or filling of the orbitals than the ground state, so their energies don't measure the coupling of its spins.", "The magnetic order is undecided, since the lowest states are too close to rank with confidence. One of them has opposed spins and no net moment, and the values are for another.", "This is the lowest state found from 14 collinear starts. The list's distances and energies, per Rh, are from rougher runs with fewer k-points, on the structure to which parallel spins first relaxed. With the two compared states relaxed and with the full k-points, the best other state lies 3.0 meV per Rh higher. The list leaves out further states, from +1.0 up.", "Parallel spins gain 24 meV per Rh by a distortion that changes the crystal's symmetry, to which an opposed order led, and the comparison allows for that.", "A distortion to a lower symmetry strains the crystal by up to 0.5% and shifts atoms by up to 0.02 Å, which is averaged out in the structure that is given. Before that averaging, Rh has 6 O (4 at 2.02, 1 at 2.07 and 1 at 2.08 Å).", "Without a U, the gap in r²SCAN of a compound with moments on an open d shell can be several times too narrow.", "The ground state leaves out spin–orbit coupling, which is strong on Rh, and can change or remove the moments, and with them the order and any gap."]}}